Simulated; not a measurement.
{"formula": "Rb6AuI2Br3", "space_group": "C2/m", "property": "electric field gradients and quadrupole couplings", "method": {"name": "r²SCAN+rVV10", "program": "dft", "known_error": "These runs use's own PAW data, which differ from the ground state's."}, "notes": ["The gradients are for atoms at rest. Vzz is the tensor's principal value of largest size. A coupling is the size of eQVzz/h, for the isotope's tabulated quadrupole moment Q (Stone, IAEA, INDC(NDS)-0833, 2021). A site's number counts its element's sites in the structure's order.", "Spin–orbit coupling is left out, which can move the gradients at and beside Au and I. In our tests it moved some heavy elements' by next to nothing, and Bi's in Bi₂Se₃ by over half.", "The remaining notes are on the crystal's structure and ground state.", "In our tests on compounds of Rh, Ir, Pd, Pt or Au with oxygen or a halogen, the gap in r²SCAN+rVV10 was typically 30 to 50% narrower than HSE06's, which may itself be too wide."], "caution": "Some of these results are doubtful; see the notes after them.", "values": {"sites": {"Rb1": {"Vzz_1e21_V_per_m2": -0.21, "asymmetry": 0.79, "isotope": "87Rb", "quadrupole_coupling_size_MHz": 0.682, "highest_NQR_line_MHz": 0.375}, "Rb2": {"Vzz_1e21_V_per_m2": 1.19, "asymmetry": 0.09, "isotope": "87Rb", "quadrupole_coupling_size_MHz": 3.85, "highest_NQR_line_MHz": 1.93}, "Rb3": {"Vzz_1e21_V_per_m2": -1.1, "asymmetry": 0.12, "isotope": "87Rb", "quadrupole_coupling_size_MHz": 3.54, "highest_NQR_line_MHz": 1.78}, "Au": {"Vzz_1e21_V_per_m2": 1.7, "asymmetry": 0.69, "Vzz_axis": "at 47° to its shortest bond (to Rb)", "isotope": "197Au", "quadrupole_coupling_size_MHz": 22.5, "highest_NQR_line_MHz": 12.1}, "I": {"Vzz_1e21_V_per_m2": 1.59, "asymmetry": 0.84, "isotope": "127I", "quadrupole_coupling_size_MHz": 26.5, "highest_NQR_line_MHz": 7.2}, "Br1": {"Vzz_1e21_V_per_m2": -1.48, "asymmetry": 0.4, "isotope": "79Br", "quadrupole_coupling_size_MHz": 11.0, "highest_NQR_line_MHz": 5.66}, "Br2": {"Vzz_1e21_V_per_m2": -0.95, "asymmetry": 0.18, "isotope": "79Br", "quadrupole_coupling_size_MHz": 7.1, "highest_NQR_line_MHz": 3.57}}}, "structure": {"cell": {"a": 21.619, "b": 4.945, "c": 9.93, "beta": 103.62}, "sites": [["Rb", "4i", 0.1625, 0, 0.5937], ["Rb", "4i", 0.1664, 0, 0.0706], ["Rb", "4i", 0.4954, 0, 0.2489], ["Au", "2a", 0, 0, 0], ["I", "4i", 0.3341, 0, 0.668], ["Br", "2c", 0, 0, 0.5], ["Br", "4i", 0.332, 0, 0.1653]], "relaxed_in": "r²SCAN+rVV10", "starting_structure": "a calculated one from the Alexandria database"}, "ground_state": {"method": "r²SCAN+rVV10", "program": "dft", "energy_above_hull_meV_per_atom": 27, "magnetic_order": "none"}, "notes_on_the_results": {"notes": ["By Löwdin's projections in the DFT code, Au's d orbitals hold 9.97 electrons, and dxy + dx²−y² − (dxz + dyz)/2 − dz² is 0.00, with z along the axis of Vzz. These counts move charge from anions to cations, so they compare only between sites with like neighbours, and to about 0.03 electron. A positive imbalance makes Vzz more positive, but uneven p orbitals, which aren't counted, often outweigh it.", "The gradient at Au is less sure than the known error says. Those of linear gold(I) were 11 to 38% too small, and those of square-planar gold(III) up to 1.9 mm/s off, most of all where the measured one is near zero.", "Where the asymmetry is near 1, Vzz's sign and axis say little."]}, "run_times": {"this_property": ["r²SCAN+rVV10 single point with electric field gradients (12 atoms, 96 k-points): 21 s on 4 vCPUs (Intel Xeon).", "r²SCAN+rVV10 single point (12 atoms, 96 k-points): 27 s on 16 vCPUs (Intel Xeon).", "Together these used 8.6 vCPU-minutes."]}}